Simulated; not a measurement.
{"formula": "Sr4PSe2Cl", "space_group": "I4/mmm", "property": "orbital make-up of the electronic states", "method": {"name": "r²SCAN+rVV10, with Löwdin's projections of the states", "program": "our DFT code", "known_error": "In our tests on 61 crystals, our DFT code and VASP agreed within 0.05 eV on a centre and 1 point on a share nine times in ten, but another choice of orbitals often changes a share by 10 to 60% of itself, and typically moves a centre by 0.1 eV, or by 0.3 for an early metal's d and 0.7 for a metal's p."}, "notes": ["Our DFT code projects the states on free atoms' orbitals, made orthogonal by Löwdin's method, and our own script averages over energy, so counts and shares are approximate.", "A shell's centre is the mean energy of the middle 80% of its filled states, over all its element's atoms, and its marks are the means around their 10% and 90% points. Its count includes its share of the bonds, so a formally empty shell has one too.", "Energies are from the valence-band top, and states are counted down to −17 eV. A shell may have gaps between its marks, so its centre is a mean and needn't be a level. Weight in a distant band can pull a mark far out, and the centre too.", "The shares of the highest filled and the lowest empty state are means over any states that are degenerate with them. Those within 0.3 eV can differ, since a flatter band nearby can outweigh that state.", "The rest of the states lies in shells that aren't named, such as most elements' outer s, or in no orbital, as between the atoms. Most metals' empty p shells aren't projected on, so their neighbours' counts and shares take in part of that weight.", "The empty d shell of Sr is projected on for the shares, and not for the counts.", "The d shell of Sr is wide enough to take in part of the neighbours' states, so its weight in the filled states can be too high.", "These states are calculated without spin–orbit coupling, which would split Se 4p.", "The remaining notes are on the crystal's structure and ground state.", "The gap in r²SCAN+rVV10 is typically 20 to 30% too narrow, by our tests."], "structure": {"cell": {"a": 6.167, "c": 12.54}, "sites": [["Sr", "4c", 0, 0.5, 0], ["Sr", "4e", 0, 0, 0.2345], ["P", "2a", 0, 0, 0], ["Se", "4d", 0, 0.5, 0.25], ["Cl", "2b", 0, 0, 0.5]], "relaxed_in": "r²SCAN+rVV10", "starting_structure": "a calculated one from the Alexandria database"}, "values": {"filled_shells": {"P 3p": {"electrons_per_atom": 5.0, "centre_eV": -0.6, "lower_mark_eV": -1.2, "upper_mark_eV": -0.3}, "Se 4p": {"electrons_per_atom": 5.4, "centre_eV": -2.3, "lower_mark_eV": -2.9, "upper_mark_eV": -1.6}, "Cl 3p": {"electrons_per_atom": 5.8, "centre_eV": -5.17, "lower_mark_eV": -5.4, "upper_mark_eV": -5.0}}, "shares_within_0.3_eV_of_the_valence_band_top_percent": {"P 3p": 75, "Sr 4d": 18, "Se 4p": 3, "Cl 3p": 1, "the rest": 4}, "shares_within_0.3_eV_of_the_conduction_band_bottom_percent": {"Sr 4d": 95, "Se 4p": 1, "P 3p": 1, "the rest": 3}, "shares_of_the_highest_filled_state_percent": {"P 3p": 85, "Sr 4d": 8, "Se 4p": 3, "the rest": 4}, "shares_of_the_lowest_empty_state_percent": {"Sr 4d": 98, "the rest": 2}}, "ground_state": {"method": "r²SCAN+rVV10", "program": "our DFT code", "energy_above_hull_meV_per_atom": 4, "magnetic_order": "none"}, "run_times": {"this_property": ["Our DFT code, r²SCAN+rVV10 single point with density of states, 2 runs (8 atoms, 5×5×5 k-mesh, 10×10×10 k-mesh for the density of states): 8 s each on 16 vCPUs (AMD EPYC).", "Of these, the runs added for the analysis of the shells (methods run: r²SCAN+rVV10) used 2.1 vCPU-minutes.", "Of these, the runs added for the analysis of the band edges (methods run: r²SCAN+rVV10) used 2.1 vCPU-minutes.", "A calculation may also rest on runs that weren't added for it."]}}